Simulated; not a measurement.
{"formula": "Rb5Li6B11O22", "space_group": "C2", "property": "band gap", "method": {"name": "HSE06, without phonons or spin–orbit coupling, but for the values that name the coupling", "program": "dft"}, "notes": ["HSE06's band edges were sought on its k-mesh, at points where the ground state's bands lie at or near their edges, and where its own levels pointed to a narrower gap. So a place that symmetry doesn't fix is usually taken from those bands, and is only rough.", "Coordinates of k are in the reciprocal axes of the conventional cell."], "values": {"band_gap_eV": 6.09, "gap_type": "indirect", "valence_top_at": "near k = (0, 0.67, 0)", "conduction_bottom_at": "Γ", "least_direct_gap_eV": 6.25, "least_direct_gap_at": "Γ", "band_gap_with_spin_orbit_eV": 6.09}, "structure": {"cell": {"a": 11.636, "b": 7.111, "c": 13.756, "beta": 106.98}, "sites": [["Rb", "2a", 0, 0, 0], ["Rb", "4c", 0.1795, 0.145, 0.7873], ["Rb", "4c", 0.2019, 0.3383, 0.4112], ["Li", "4c", 0.0805, 0.5249, 0.5946], ["Li", "4c", 0.2084, 0.3115, 0.046], ["Li", "4c", 0.2254, 0.6758, 0.7678], ["B", "2b", 0, 0.1488, 0.5], ["B", "4c", 0.0053, 0.8547, 0.4093], ["B", "4c", 0.0127, 0.7161, 0.7654], ["B", "4c", 0.0485, 0.4173, 0.164], ["B", "4c", 0.1457, 0.5602, 0.9257], ["B", "4c", 0.1572, 0.9091, 0.3162], ["O", "2b", 0, 0.3376, 0.5], ["O", "2b", 0, 0.7477, 0.5], ["O", "4c", 0.0462, 0.0453, 0.5892], ["O", "4c", 0.0517, 0.5333, 0.2454], ["O", "4c", 0.0629, 0.4119, 0.9144], ["O", "4c", 0.0633, 0.75, 0.6813], ["O", "4c", 0.07, 0.8637, 0.2253], ["O", "4c", 0.1181, 0.7105, 0.8587], ["O", "4c", 0.1305, 0.8771, 0.4067], ["O", "4c", 0.1408, 0.3125, 0.1587], ["O", "4c", 0.2362, 0.4805, 0.6831], ["O", "4c", 0.2504, 0.0558, 0.0012]], "relaxed_in": "r²SCAN", "starting_structure": "a measured one from the Crystallography Open Database"}, "ground_state": {"method": "r²SCAN", "program": "dft", "energy_above_hull_meV_per_atom": 2, "band_gap_eV": 4.99, "magnetic_order": "none"}, "notes_on_the_results": {"notes": ["Spin–orbit coupling doesn't change the gap in r²SCAN on this structure, and so is taken not to change HSE06's."], "on_the_method": {"known_error": "In our tests on 19 crystals other than halides to which it gave over 6 eV, HSE06 missed the measured gap, mostly an edge of absorption, by 0.65 eV on average, and was usually too narrow."}}, "run_times": {"this_property": ["HSE06 single point with band energies (44 atoms, 15 k-points, bands at 6 k-points): 2.0 min on 16 vCPUs (AMD EPYC).", "r²SCAN+SOC single point with band energies (44 atoms, 24 k-points, with a search for the band edges over many further k-points): 3.3 min on 16 vCPUs (AMD EPYC).", "Together these used 84 vCPU-minutes.", "Of these, the runs added for a study of the band edges with spin–orbit coupling (methods run: r²SCAN+SOC) used 53 vCPU-minutes.", "A calculation may also rest on runs that weren't added for it."]}}